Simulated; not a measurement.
{"formula": "Ba3SrAl8", "space_group": "R3m", "property": "orbital make-up of the electronic states", "method": {"name": "r²SCAN, with Löwdin's projections of the states", "program": "our DFT code", "known_error": "In our tests on 61 crystals, our DFT code and VASP agreed within 0.05 eV on a centre and 1 point on a share nine times in ten, but another choice of orbitals often changes a share by 10 to 60% of itself, and typically moves a centre by 0.1 eV, or by 0.3 for an early metal's d and 0.7 for a metal's p."}, "notes": ["Our DFT code projects the states on free atoms' orbitals, made orthogonal by Löwdin's method, and our own script averages over energy, so counts and shares are approximate.", "A shell's centre is the mean energy of the middle 80% of its filled states, over all its element's atoms, and its marks are the means around their 10% and 90% points. Its count includes its share of the bonds, so a formally empty shell has one too.", "Energies are from the Fermi level, and states are counted down to −17 eV. A shell may have gaps between its marks, so its centre is a mean and needn't be a level. Weight in a distant band can pull a mark far out, and the centre too.", "Densities of states are of both spins, and are converged to about 5%, except beside narrow peaks and in dips. Those at the Fermi level are averaged over about 0.1 eV, so beside a steep edge they take in its tail.", "The rest of the states lies in shells that aren't named, such as most elements' outer s, or in no orbital, as between the atoms. Most metals' empty p shells aren't projected on, so their neighbours' counts and shares take in part of that weight.", "The empty d shells of Ba and Sr are projected on for the shares, and not for the counts.", "The d shells of Ba and Sr are wide enough to take in part of the neighbours' states, so their weight at the Fermi level can be too high.", "These states are calculated without spin–orbit coupling, which would split Ba 5p."], "structure": {"cell": {"a": 5.968, "c": 29.308}, "sites": [["Ba", "3a", 0, 0, 0], ["Ba", "3a", 0, 0, 0.125], ["Ba", "3a", 0, 0, 0.4996], ["Sr", "3a", 0, 0, 0.6249], ["Al", "3a", 0, 0, 0.3129], ["Al", "3a", 0, 0, 0.8117], ["Al", "9b", 0.1665, 0.8335, 0.8968], ["Al", "9b", 0.1668, 0.8332, 0.3946]], "relaxed_in": "r²SCAN", "starting_structure": "a calculated one from the Alexandria database"}, "values": {"filled_shells": {"Ba 5p": {"electrons_per_atom": 5.9, "centre_eV": -13.55, "lower_mark_eV": -14.1, "upper_mark_eV": -12.3}, "Al 3p": {"electrons_per_atom": 2.5, "centre_eV": -2.34, "lower_mark_eV": -6.9, "upper_mark_eV": -0.4}}, "states_at_the_fermi_level_per_eV_per_atom": 0.49, "mean_states_per_eV_per_atom_in_ranges_from_the_fermi_level": {"−1.5 to 0 eV": 0.61, "−0.3 to 0 eV": 0.58, "0 to 0.3 eV": 0.41, "0 to 1.5 eV": 0.42}, "shares_at_the_fermi_level_percent": {"Al 3p": 53, "Ba 5d": 25, "Sr 4d": 7, "the rest": 15}, "states_at_the_fermi_level_per_eV_per_atom_of_its_element": {"Ba 5d": 0.49, "Sr 4d": 0.44, "Al 3p": 0.39}}, "ground_state": {"method": "r²SCAN", "program": "our DFT code", "energy_above_hull_meV_per_atom": 55, "magnetic_order": "none"}, "notes_on_the_results": {"notes": ["Within 1.5 eV of the Fermi level the density of states, per eV and atom and averaged over about 0.1 eV, is highest (0.99) at −1.15 eV. It stays above half of that from −1.78 to −0.78 eV, which reaches beyond those 1.5 eV. Within 1.5 eV of the Fermi level it is lowest (0.16) at +0.95 eV."]}, "run_times": {"this_property": ["Our DFT code, r²SCAN single point with density of states, 2 runs (12 atoms, 7×7×7 k-mesh, 13×13×13 k-mesh for the density of states): 45 to 49 s each on 16 vCPUs (AMD EPYC).", "Of these, the runs added for the analysis of the shells (methods run: r²SCAN) used 13 vCPU-minutes.", "Of these, the runs added for the analysis of the Fermi level (methods run: r²SCAN) used 12 vCPU-minutes.", "A calculation may also rest on runs that weren't added for it."]}}